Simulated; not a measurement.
{"formula": "Zr2Ta3Fe", "space_group": "P6_3/mmc", "property": "electric field gradients and quadrupole couplings", "method": {"name": "r²SCAN", "program": "dft", "known_error": "In our tests on 74 crystals, none a known magnet or with a U, 83 quadrupole couplings lay typically 10% from the measured ones, but small ones can be far off, and in four salts with nearly degenerate d orbitals Fe's Mössbauer splittings were mostly 1.6 to 3 times too large."}, "notes": ["The gradients are for atoms at rest. Vzz is the tensor's principal value of largest size. A coupling is the size of eQVzz/h, for the isotope's tabulated quadrupole moment Q (Stone, IAEA, INDC(NDS)-0833, 2021).", "Spin–orbit coupling is left out, which can move the gradients at and beside Ta. In our tests it moved some heavy elements' by next to nothing, and Bi's in Bi₂Se₃ by over half.", "The gradients are those of the magnetic state, whose order, uneven filling of the orbitals or slight distortion can give a site a gradient or an asymmetry that the structure's symmetry forbids. Where it makes a site's atoms differ, the largest is given. An NQR line leaves out the hyperfine field of that order, which would split it.", "The remaining notes are on the crystal's structure and ground state.", "r²SCAN puts the magnetic metals Cr, Fe and Co too low in energy beside many of their compounds, so one that has been made can seem unstable, most of all where that element is among its competing phases.", "r²SCAN can give a metal moments that are too large, or that the real one lacks, and can choose the wrong order."], "caution": "Some of these results are doubtful; see the notes after them.", "structure": {"cell": {"a": 5.623, "c": 8.221}, "sites": [["Zr", "4f", "1/3", "2/3", 0.0622], ["Ta", "6h", 0.8339, 0.6678, 0.25], ["Fe", "2a", 0, 0, 0]], "relaxed_in": "r²SCAN", "starting_structure": "a calculated one from the Alexandria database"}, "values": {"sites": {"Zr": {"Vzz_1e21_V_per_m2": -0.9, "asymmetry": 0.0, "isotope": "91Zr", "quadrupole_coupling_size_MHz": 3.83, "highest_NQR_line_MHz": 1.15}, "Ta": {"Vzz_1e21_V_per_m2": -10.7, "asymmetry": 0.99, "isotope": "181Ta", "quadrupole_coupling_size_MHz": 821, "highest_NQR_line_MHz": 157}, "Fe": {"Vzz_1e21_V_per_m2": -2.38, "asymmetry": 0.0}}}, "ground_state": {"method": "r²SCAN", "program": "dft", "energy_above_hull_meV_per_atom": 23, "magnetic_order": "ferrimagnetic"}, "notes_on_the_results": {"notes": ["By Löwdin's projections, Ta's d orbitals hold 4.17 electrons, and dxy + dx²−y² − (dxz + dyz)/2 − dz² is −0.14, with z along the axis of Vzz. These counts move charge from anions to cations, so they compare only between sites with like neighbours, and to about 0.03 electron. A positive imbalance makes Vzz more positive, but uneven p orbitals, which aren't counted, often outweigh it.", "At Zr and Fe, a coarser mesh of k-points may change the gradient by up to a quarter, or by 0.04 × 10²¹ V/m² where it is small.", "Where the asymmetry is near 1, Vzz's sign and axis say little."]}, "run_times": {"this_property": ["r²SCAN single point with electric field gradients, 2 runs (12 atoms, spin-polarised): 34 s (486 k-points) and 36 s (1,152 k-points) on 16 vCPUs (AMD EPYC).", "r²SCAN single point (12 atoms, 864 k-points, spin-polarised): 73 s on 16 vCPUs (AMD EPYC).", "Together these used 38 vCPU-minutes."]}}